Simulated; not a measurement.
{"formula": "Sr4Hf3O10", "space_group": "Cmce", "property": "elastic stiffness", "method": {"name": "r²SCAN, from the stresses under small strains with the atoms relaxed, at 0 K", "program": "dft", "known_error": "In our tests of r²SCAN on semiconductors and insulators without moments, the bulk modulus was typically 6% from the measured one (167 crystals), and the shear modulus 4%, mostly too high (57)."}, "notes": ["The values leave out spin–orbit coupling.", "The remaining notes are on the crystal's structure and ground state.", "The gap in r²SCAN is typically 20 to 30% too narrow, by our tests."], "caution": "Some of these results are doubtful; see the notes after them.", "structure": {"cell": {"a": 29.566, "b": 5.734, "c": 5.734}, "sites": [["Sr", "8d", 0.2943, 0, 0], ["Sr", "8d", 0.4303, 0, 0], ["Hf", "4a", 0, 0, 0], ["Hf", "8d", 0.141, 0, 0], ["O", "8d", 0.0702, 0, 0], ["O", "8d", 0.2114, 0, 0], ["O", "8f", 0, 0.195, 0.305], ["O", "16g", 0.1399, 0.2, 0.7]], "relaxed_in": "r²SCAN", "starting_structure": "a calculated one from the Alexandria database"}, "values": {"bulk_modulus_GPa": null, "shear_modulus_GPa": null, "young_modulus_GPa": null, "poisson_ratio": null, "elastically_stable": null, "elastic_constants_GPa": null, "density_g_per_cm3": 7.15}, "ground_state": {"method": "r²SCAN", "program": "dft", "energy_above_hull_meV_per_atom": 10, "magnetic_order": "none"}, "notes_on_the_results": {"notes": ["A strain of about 1% moves atoms by up to 0.27 Å, too far for the stresses to be taken as linear in it, so there are no reliable elastic constants. The crystal is very soft along that motion, or unstable. Atoms of the site O2, counting that element's sites in the structure's order, move furthest, one of them roughly along [012], under the strain ε₃ = +1%, ε₆ = −1.5% (x along a and y in the plane of a and b).", "A linear fit to the stresses all the same gives, in GPa, C₁₁ = 303, C₁₂ = 108, C₁₃ = 113, C₂₂ = 214, C₂₃ = 78.4, C₃₃ = 224, C₄₄ = 111, C₅₅ = 59.3, C₆₆ = 44.7 (atoms relaxed under strains of about 1%, x along a and y in the plane of a and b). Hill's mean of those gives a bulk modulus of 146 GPa and a shear modulus of 69.1 GPa. These numbers may be far off, and don't count as results.", "The remaining notes are on the crystal's structure and ground state.", "Learned potentials relaxed some other structures of this formula and put them higher, and DFT didn't calculate them, so one may still be lower."]}, "run_times": {"this_property": ["r²SCAN relaxation in a fixed cell for the elastic constants, 6 runs (34 atoms, 40 k-points): from 42 s (6 steps) to 59 s (8 steps) on 16 vCPUs (AMD EPYC), summing to 4.8 min."]}}